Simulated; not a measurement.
{"formula": "Pt8Te", "space_group": "I4/mmm", "property": "optical response and colour of a metal", "method": {"name": "r²SCAN", "program": "dft", "known_error": "In our tests on 21 metals, its reflectance near 633 nm missed the measured one by 4 percentage points in the median, but by 19 to 28 in copper, TiN and AuAl₂, and in an earlier test by 38 in VN."}, "notes": ["The spectrum is that of independent particles, without local fields or spin–orbit coupling. The free electrons' damping isn't calculated, but taken as 0.1 eV. The transitions between bands are smeared by 0.1 eV, and their lifetimes, which would smooth peaks and dips, are left out.", "A reflectance is a flat surface's at normal incidence, and the colour is that of its mirror reflection in daylight. They and ε are means over polarisations. The film is free-standing and has that mean ε, and the sunlight is AM1.5G. The sphere is far smaller than the wavelength, and a value for a range is a mean over photon energy.", "The lowest plasmon is taken as the first energy at which ε₁ rises through zero with an ε₂ under 2, or under 5 if that zero is sharp. The strongest peak of energy loss can lie far higher. Over 8 eV ε₁ often grazes zero, so the plasmon can be many eV wide, and another zero could have counted. Its energy hasn't been tested against measurement."], "values": {"unscreened_plasma_energy_of_free_electrons_eV": 4.62, "least_unscreened_plasma_energy_over_polarisations_eV": 4.41, "polarisation_of_plasmon_and_onset": "along c", "lowest_plasmon_eV": 23.59, "interband_onset_eV": null, "reflectance_percent": {"450 nm": 67, "550 nm": 69, "633 nm": 72, "650 nm": 73}, "permittivity_at_633_nm": {"ε1": -18, "ε2": 30}, "interband_ε2": {"0.5 eV": 89, "0.75 eV": 96, "1 eV": 75, "1.25 eV": 66, "1.5 eV": 50, "2 eV": 29, "3 eV": 14, "5 eV": 6.0}, "plasmonic_quality_−ε1/ε2_at_633_nm": 0.6, "colour_CIELAB": {"L*": 87, "a*": 1, "b*": 3, "C*": 3}, "sunlight_absorbed_by_an_opaque_piece_percent": 28, "daylight_through_a_10_nm_film_percent": 15, "width_of_hyperbolic_range_eV": 0.0, "absorption_of_a_small_sphere_in_water_um2_per_um3": {"400 to 700 nm": 11, "700 to 1350 nm": 2.4}, "mean_interband_ε2_from_800_to_2500_nm": 76}, "structure": {"cell": {"a": 8.505, "c": 3.976}, "sites": [["Pt", "8h", 0.3316, 0.3316, 0], ["Pt", "8i", 0.3349, 0, 0], ["Te", "2a", 0, 0, 0]], "relaxed_in": "r²SCAN", "starting_structure": "a calculated one from the Alexandria database"}, "ground_state": {"method": "r²SCAN", "program": "dft", "energy_above_hull_meV_per_atom": 118, "magnetic_order": "none"}, "notes_on_the_results": {"notes": ["The free electrons' plasma energy is 4.62 eV (4.4 across c and 5.0 along c). The plasmon is given for light polarised along c, where the crystal conducts best. That polarisation's ε₁ first rises through zero at 5.40 eV, but with an ε₂ of 5.2 that is too damped to count as a plasmon. The lowest zero that is sharp, or has little loss, is the plasmon at 23.59 eV.", "Up to 8 eV, the mean ε₂ of the transitions between bands has a local peak of 7.1 at 7.2 eV. For light polarised along c, the ε₂ of the transitions between bands is already over 1 at 0.3 eV, the lowest energy that is looked at, so no onset is given. A clear window, in which it stays under 1 just above the plasmon, is looked for only where the plasmon lies under 5 eV.", "The absorption of a small sphere of it in water has no strong, clear peak between 0.5 and 5 eV, but rises to 80 μm² per μm³ by 5 eV. The sphere's plasmon needs ε₁ near −3.5 and a small ε₂.", "From 5.41 eV to 5.70 eV, ε₁ is negative for one polarisation and positive for another, and that is the widest of several such stretches. But to count as hyperbolic it has to be larger in size than ε₂ in both, and no such range is 0.05 eV wide. Within that stretch it comes nearest at 5.49 eV, where ε is −0.25 + 5.5i across c and 0.23 + 5.2i along c."]}, "run_times": {"this_property": ["r²SCAN single point with independent-particle optics (9 atoms, 375 k-points, 166 bands, k·p interpolation between the k-points): 98 s on 4 vCPUs (AMD EPYC)."]}}